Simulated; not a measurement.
{"formula": "LaPd2Si3", "space_group": "I4/mmm", "property": "plasma frequency and Fermi velocity", "method": {"name": "r²SCAN", "program": "The DFT code and BoltzTraP2 26.3.1", "known_error": "In our tests on 28 metals, its plasma frequencies missed the measured ones by 13% in the median and were mostly too high, most of all in the magnets Fe and FeSn, at 1.7 and 2.6 times the measured."}, "notes": ["BoltzTraP2 interpolated the bands from 641 irreducible k-points. The sums over the Fermi surface are at 300 K, without spin–orbit coupling. The plasma frequency is Drude's, unscreened. All electrons are taken to have one mean free path λ, which isn't calculated. Correlations that make electrons heavier are left out."], "values": {"plasma_frequency_eV": 4.19, "rms_fermi_velocity_1e5_m_per_s": 5.16, "resistivity_times_mean_free_path_1e-16_ohm_m2": 15.2, "lowest_plasma_frequency_eV": 2.59, "highest_plasma_frequency_eV": 4.8, "resistivity_times_mean_free_path_along_best_axis_1e-16_ohm_m2": 11.8, "resistivity_times_mean_free_path_along_worst_axis_1e-16_ohm_m2": 36.4}, "structure": {"cell": {"a": 4.203, "c": 24.997}, "sites": [["La", "4e", 0, 0, 0.1478], ["Pd", "4d", 0, 0.5, 0.25], ["Pd", "4e", 0, 0, 0.405], ["Si", "4e", 0, 0, 0.3035], ["Si", "8g", 0, 0.5, 0.0467]], "relaxed_in": "r²SCAN", "starting_structure": "a calculated one from the Alexandria database"}, "ground_state": {"method": "r²SCAN", "program": "dft", "energy_above_hull_meV_per_atom": 99, "magnetic_order": "none"}, "notes_on_the_results": {"notes": ["The plasma frequency is 4.80 eV in the ab plane and 2.59 along c, with a root mean square of 4.19. On their own k-mesh, these sums have 0.47 states per eV and atom at the Fermi level.", "The resistivity times λ is 11.8 × 10⁻¹⁶ Ω m² in the ab plane and 36.4 along c, with a harmonic mean of 15.2."]}, "run_times": {"this_property": ["r²SCAN single point with band energies (12 atoms, 200 k-points, bands at 45 k-points): 25 s on 4 vCPUs (Intel Xeon).", "r²SCAN single point with band energies, 6 runs (12 atoms, 200 k-points): from 14 s (bands at 106 k-points) to 50 s (bands at 320 k-points) on 16 vCPUs (Intel Xeon), summing to 2.9 min.", "BoltzTraP2, band interpolation and Boltzmann transport, 4 runs (12 atoms, 7 bands): from 4 s (45 irreducible k-points) to 5 s (641 irreducible k-points) on 4 vCPUs (AMD EPYC), summing to 18 s.", "Together these used 49 vCPU-minutes."]}}